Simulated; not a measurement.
{"formula": "SnSe3", "space_group": "P2_1/m", "property": "orbital make-up of the electronic states", "method": {"name": "r²SCAN+rVV10, with Löwdin's projections of the states", "program": "our DFT code", "known_error": "In our tests on 61 crystals, our DFT code and VASP agreed within 0.05 eV on a centre and 1 point on a share nine times in ten, but another choice of orbitals often changes a share by 10 to 60% of itself, and typically moves a centre by 0.1 eV, or by 0.3 for an early metal's d and 0.7 for a metal's p."}, "notes": ["Our DFT code projects the states on free atoms' orbitals, made orthogonal by Löwdin's method, and our own script averages over energy, so counts and shares are approximate.", "A shell's centre is the mean energy of the middle 80% of its filled states, over all its element's atoms, and its marks are the means around their 10% and 90% points. Its count includes its share of the bonds, so a formally empty shell has one too.", "Energies are from the Fermi level, and states are counted down to −17 eV. A shell may have gaps between its marks, so its centre is a mean and needn't be a level. Weight in a distant band can pull a mark far out, and the centre too.", "Densities of states are of both spins, and are converged to about 5%, except beside narrow peaks and in dips. Those at the Fermi level are averaged over about 0.1 eV, so beside a steep edge they take in its tail.", "The rest of the states lies in shells that aren't named, such as most elements' outer s, or in no orbital, as between the atoms.", "These states are calculated without spin–orbit coupling, which would split Se 4p and Sn 5p."], "structure": {"cell": {"a": 5.82, "b": 4.111, "c": 9.553, "beta": 107.5}, "sites": [["Sn", "2e", 0.2105, 0.25, 0.402], ["Se", "2e", 0.689, 0.25, 0.3891], ["Se", "2e", 0.7128, 0.25, 0.95], ["Se", "2e", 0.9953, 0.25, 0.8378]], "relaxed_in": "r²SCAN+rVV10", "starting_structure": "a calculated one from the Alexandria database"}, "values": {"filled_shells": {"Sn 5s": {"electrons_per_atom": 1.8, "centre_eV": -6.47, "lower_mark_eV": -10.1, "upper_mark_eV": -1.0}, "Sn 5p": {"electrons_per_atom": 1.9, "centre_eV": null, "lower_mark_eV": null, "upper_mark_eV": -1.8}, "Se 4p": {"electrons_per_atom": 4.2, "centre_eV": -3.69, "lower_mark_eV": -7.1, "upper_mark_eV": -1.5}}, "states_at_the_fermi_level_per_eV_per_atom": 0.14, "mean_states_per_eV_per_atom_in_ranges_from_the_fermi_level": {"−1.5 to 0 eV": 0.27, "−0.3 to 0 eV": 0.1, "0 to 0.3 eV": 0.46, "0 to 1.5 eV": 0.37}, "shares_at_the_fermi_level_percent": {"Se 4p": 78, "Sn 5s": 9, "Sn 5p": 9, "the rest": 4}, "states_at_the_fermi_level_per_eV_per_atom_of_its_element": {"Sn 5s": 0.05, "Sn 5p": 0.049, "Se 4p": 0.14}}, "ground_state": {"method": "r²SCAN+rVV10", "program": "our DFT code", "energy_above_hull_meV_per_atom": 153, "magnetic_order": "none"}, "notes_on_the_results": {"notes": ["Part of Sn 5p lies far down, among the s bands, which pull its lower mark down to −13.7 eV, and can pull its centre too, which comes out at −5.02 eV, so neither is given as a value.", "Within 1.5 eV of the Fermi level the density of states, per eV and atom and averaged over about 0.1 eV, is highest (0.92) at +0.35 eV. It stays above half of that from +0.18 to +0.68 eV. Within 1.5 eV of the Fermi level it is lowest (0.070) at +1.10 eV."]}, "run_times": {"this_property": ["Our DFT code, r²SCAN+rVV10 single point with density of states (8 atoms, 252 k-points, 1,536-point k-mesh for the density of states): 23 s on 16 vCPUs (AMD EPYC)."]}}